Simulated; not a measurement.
{"property": "XPS core-level shifts at a defect", "host": "silicon", "formula": "Si", "space_group": "Fd-3m", "defect": "B on a site of Si next to S on a site of Si", "symbol": "B_Si–S_Si(+1)", "charge": 1, "series": ["Core-level shifts of S in silicon", "Core-level shifts of the host's atoms around a guest on a site of Si next to S on a site of Si in silicon"], "method": "Every value is calculated by DFT, and not measured, in the plane-wave PAW program VASP 6.6.1. The cell has 216 sites, on a lattice from r²SCAN in our DFT code, with one mean-value k-point, a cutoff of 320 eV and the PAW files B_GW, S_GW and Si_GW. The start is the lowest state of this charge in an earlier search of many sites, shapes and spins, in r²SCAN and HSE06. Its relaxation is in the meta-GGA r²SCAN, as a closed shell. That state's bonds, charges and core levels are used to choose at most three atoms, within 5.5 Å of the defect. On that structure, r²SCAN, the screened hybrid HSE06 and the GGA PBEsol give each one's binding energy as the difference of two total energies (ΔSCF), without and with a whole core hole. Its electron leaves the cell, the valence electrons relax, and the atoms and the other core electrons are held. The hole has no spin, and there is no spin–orbit coupling. Such an energy holds a constant of the PAW file, so only its shift is given, from a reference in the same supercell. Our own code aligns each cell with the perfect one by its far atoms' core levels, and takes out the potential of a charged defect's images, as Kumagai and Oba's point charges (Phys. Rev. B 89, 195205) in the crystal's calculated static permittivity. The warm-ups start from neutral atoms' density, which in a charged cell draws a harmless warning from VASP's mixer (BRMIX).", "definitions": "A positive shift is to a higher binding energy. It's that between two peaks of one sample, with one Fermi level, in the limit of few defects. A defect that moves the Fermi level also moves all the peaks together, which isn't counted. A charged defect's own potential is counted, with no screening by free carriers or by a nearby defect of the other sign. The initial-state part is from the Kohn–Sham core level in the ground state, and the screening part is the rest, which is negative where the electrons screen the hole better than at the reference. The final state is the one that an SCF with a closed shell reached, and there are no satellites, widths or intensities. Few atoms lie beside a dilute defect, so a shift doesn't show that its peak could be seen. A small v is a vacancy.", "lab_check": "This method missed its lab check, whose mark was a mean miss of 25%. On 36 shifts of a host's atom with one or two known bonds changed, r²SCAN's mean miss was 0.63 eV, or 56% of the measured shifts' mean size (59% in HSE06 and 52% in PBEsol). Of the 34 that were measured at 0.3 eV or more, it gave 33 the right sign and 1 almost no shift, but it gave the smaller shift of Si–H in silicon the wrong sign. All are lines of O, C, Si, Ge or As, so no metal's line was checked, and none was measured at a lone defect in a bulk crystal. They are of the same bond at a surface, at an interface or in a film, where its strain, screening and charge differ. Our shift was too large in 13 of the 14 where our defect was charged (mostly O–H), and too small in 15 of the 22 where it was neutral. On 6 shifts between two forms of a guest, mostly in heavily doped or implanted samples, r²SCAN's mean miss was 2.55 eV (89%), with every sign right. Most of that miss is from two shifts in SiO₂ between forms of opposite charge, which it made about 2.5 times too large.", "known_error": "In our tests in r²SCAN, a cell about twice as large moved 35 shifts at 16 charged defects by a mean 0.02 eV (1.5% of their mean size) and at most 0.08, and 12 shifts at 6 neutral ones by a mean 0.04 eV (6%) and at most 0.15, at a deep defect in silicon. A cutoff of 600 eV with harder PAW files for the light elements moved 20 shifts by a mean 0.01 eV (0.7%). Like atoms' core levels in the perfect cells differ by up to 0.04 eV, and mostly by under 0.01, so a shift of under 0.1 eV means little. Searching 61 defects again, with three times the random moves, found a lower state at 7 of their 183 stable charges (4%).", "notes": ["With one k-point, atoms that should be alike beside a deep defect in silicon can differ in their places and shifts, and the most shifted of them is the one given. ", "In our test on one pair of gas molecules, the frozen core of this PAW file for B made the B 1s shift 7% larger than all-electron ΔSCF's in PySCF.", "In our tests on a few gas molecules, the frozen core of this PAW file for S made S 2p shifts about 6% larger than all-electron ΔSCF's in PySCF.", "In our tests on a few gas molecules, the frozen core of this PAW file for Si made Si 2p shifts about 10% larger than all-electron ΔSCF's in PySCF with bonds to F or Cl, and about 20% with bonds to O."], "lines": [{"line": "B 1s", "atom": "B1", "which": "the defect's own B", "neighbours_in_r²SCAN": "3 Si at 2.04 Å", "against": "the line of B_Si(-1) in the same crystal", "no_value": {"r²SCAN": "With the core hole, the far atoms feel about half of the usual charge or less, by a rough test of ours. So unless a filled defect level is only polarised, the valence band may have given the defect much of an electron, leaving a hole spread over the cell, whose energy this cell can't give."}}, {"line": "S 2p", "atom": "S2", "which": "the defect's own S", "neighbours_in_r²SCAN": "3 Si at 2.33 Å and 1 B at 3.00 Å", "against": "the line of S_Si(0) in the same crystal", "note": "With the hole the far atoms feel only part of the charge that they do of a hole in the perfect crystal (74% in PBEsol). So some charge may have fallen towards that hole, or another final state may lie close by, and this shift is less sure. With the hole in the reference the far atoms feel only part of the charge that they do of a hole in the perfect crystal (66% in r²SCAN, 72% in HSE06 and 73% in PBEsol). So some charge may have fallen towards that hole, or another final state may lie close by, and this shift is less sure.", "shift_eV": {"r²SCAN": 0.63, "HSE06": 0.67, "PBEsol": 0.53}, "agreement_between_methods": "The three methods agree on the sign. They span 0.14 eV, or 23% of their mean size.", "parts_in_r²SCAN_eV": {"initial_state": 0.33, "screening": 0.3}, "alignment_and_images_included_in_r²SCAN_eV": 0.16, "reference_sites_in_r²SCAN": [{"neighbours": "4 Si at 2.39 to 2.49 Å"}]}, {"line": "Si 2p", "atom": "Si7", "which": "the Si whose bonds the defect changes most, or one of several such, which is on or near a site of its own, 2.3 Å from the nearest part of the defect", "neighbours_in_r²SCAN": "1 S at 2.33 Å and 3 Si at 2.35 to 2.37 Å", "against": "the line of Si in the perfect crystal", "note": "With the hole the lowest empty level lies only 0.13 eV in PBEsol above the highest filled one, at this k-point. So some charge may have fallen towards that hole, or another final state may lie close by, and this shift is less sure.", "shift_eV": {"r²SCAN": 1.22, "HSE06": 1.29, "PBEsol": 1.1}, "agreement_between_methods": "The three methods agree on the sign. They span 0.19 eV, or 16% of their mean size.", "parts_in_r²SCAN_eV": {"initial_state": 1.22, "screening": 0.0}, "alignment_and_images_included_in_r²SCAN_eV": 0.18, "reference_sites_in_r²SCAN": [{"neighbours": "4 Si at 2.36 Å"}]}], "structure_in_r²SCAN": {"shape": "One B lies 0.52 Å from a 4-fold site of Si, with 3 Si at 2.04 Å. One S lies on a 4-fold site of Si, with 3 Si at 2.33 Å and 1 B at 3.00 Å. Those two atoms are 3.00 Å apart.", "largest_force_eV_per_Å": 0.01, "triplet_above_the_closed_shell_at_this_structure_and_k_point_eV": 0.78, "nearest_and_most_shifted_atoms": {"columns": "atom, x, y and z (Å from the defect's middle), and initial-state shift (eV; B 1s, S 2p and Si 2p) from its own site in the perfect crystal, or for one of the defect's own atoms from its reference", "rows": ["B1 -0.866 0.864 0.866 +1.67", "S2 0.866 -0.864 -0.866 +0.33", "Si3 -1.843 -0.640 1.843 +0.21", "Si4 -1.844 1.841 -0.636 +0.21", "Si5 0.636 1.841 1.845 +0.21", "Si6 2.192 0.525 -2.192 +1.20", "Si7 2.189 -2.193 0.524 +1.22", "Si8 -0.524 -2.193 -2.188 +1.22", "Si9 -3.285 0.590 3.285 +0.19", "Si10 -3.285 3.284 0.591 +0.19", "Si11 -0.590 3.284 3.285 +0.19", "Si12 3.543 -0.839 -3.542 +0.32", "Si13 0.839 -3.544 -3.542 +0.32", "Si14 3.542 -3.544 -0.839 +0.32", "Si15 2.085 0.577 3.247 +0.25", "Si16 -3.247 0.577 -2.084 +0.25", "Si17 0.765 1.903 -3.485 +0.38", "Si18 3.486 1.903 -0.765 +0.38", "Si19 -1.903 -0.767 -3.484 +0.38", "Si20 3.484 -0.767 1.903 +0.38", "Si21 -1.905 -3.488 -0.763 +0.38"]}, "references": {"B_Si(-1)": "One B lies on a 4-fold site of Si, with 4 Si at 2.08 Å.", "S_Si(0)": "One S lies on a 4-fold site of Si, with 4 Si at 2.39 to 2.49 Å."}, "primitive_cell_Å": ["0.0000 2.7221 -2.7221", "-2.7221 -2.7221 0.0000", "0.0000 2.7221 2.7221"], "supercell_matrix": [[-3, -6, -3], [-3, 0, 3], [-3, 0, -3]], "nearest_image_Å": 16.3}, "run_times": ["r²SCAN relaxation in VASP, with core levels and a triplet's single point, 3 runs (216 atoms): 613 to 1,021 s each on 16 vCPUs (AMD EPYC).", "r²SCAN relaxation of the perfect cell in VASP, with core levels and Bader charges (216 atoms): 466 s on 16 vCPUs (AMD EPYC).", "r²SCAN single point in VASP, and its Bader charges in critic2 (216 atoms): 447 s on 16 vCPUs (Intel Xeon).", "r²SCAN single points without a core hole and with each, in VASP, from a semilocal warm-up, 4 runs (216 atoms): 488 to 1,543 s each on 16 vCPUs (AMD EPYC, Intel Xeon).", "HSE06 single point without a core hole, in VASP, from a semilocal warm-up, 3 runs (216 atoms): 1,180 to 1,251 s each on 16 vCPUs (AMD EPYC).", "HSE06 single point with a core hole, in VASP, from a semilocal warm-up, 4 runs (216 atoms): 796 to 1,391 s each on 16 vCPUs (AMD EPYC).", "PBEsol single points without a core hole and with each, in VASP, from a semilocal warm-up, 3 runs (216 atoms): 215 to 559 s each on 16 vCPUs (AMD EPYC, Intel Xeon).", "PBEsol single point without a core hole, in VASP, from a semilocal warm-up (216 atoms): 156 s on 16 vCPUs (AMD EPYC)."]}